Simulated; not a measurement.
{"material": "amorphous Zr₈₃W₁₇ oxide", "nominal_atomic_percent": {"O": 68.45, "W": 5.36, "Zr": 26.18}, "how_its_cells_were_made": "The learned potential PET-MAD-S 1.6 cooled 6 melts of about 99 atoms (starting temperature 3300 to 4000 K) at 73 to 88 K/ps, with its pressure corrected to DFT's, to 45% of their starting temperature, and then to 300 K in a few ps. VASP, in r²SCAN+rVV10 without spin, then relaxed each glass's atoms and volume at 0 K. Springs kept the hot anions from pairing. So fast a quench leaves more disorder than a real glass has, and the composition may really crystallise or unmix.", "cell": "Number 5 of 6. One cell's values scatter about the glass's.", "atoms_in_the_cell": {"O": 70, "W": 6, "Zr": 26}, "structure": {"method": "A learned potential's quench, last relaxed in r²SCAN+rVV10 by our DFT code.", "cubic_cell_side_angstrom": 10.804, "positions_angstrom": {"O": [[0.06, 6.16, 4.42], [9.86, 2.56, 4.12], [2.42, 10.51, 10.52], [1.99, 10.72, 7.93], [6.5, 4.76, 6.5], [4.0, 7.83, 10.11], [3.84, 0.02, 5.42], [4.91, 7.5, 5.36], [2.96, 3.85, 0.29], [2.6, 1.73, 2.14], [7.72, 7.49, 5.88], [0.46, 8.61, 8.35], [0.42, 8.63, 2.31], [9.0, 2.71, 9.46], [4.79, 10.68, 3.01], [2.64, 7.34, 3.94], [10.66, 0.04, 9.9], [0.83, 0.65, 5.45], [5.76, 5.04, 4.06], [3.37, 8.69, 1.8], [7.27, 0.42, 2.54], [5.73, 3.26, 8.45], [5.57, 9.63, 0.2], [4.07, 9.36, 7.99], [8.35, 5.67, 4.37], [8.33, 8.56, 3.63], [3.09, 2.43, 6.21], [1.83, 5.6, 6.22], [5.67, 1.88, 6.18], [5.66, 0.41, 8.47], [6.63, 7.5, 10.36], [0.49, 2.72, 0.12], [4.7, 1.19, 0.54], [10.0, 5.14, 10.29], [7.56, 9.13, 7.94], [3.29, 4.77, 4.4], [6.7, 6.28, 1.87], [9.31, 7.09, 1.63], [2.3, 10.29, 3.41], [8.26, 4.41, 1.05], [5.37, 6.96, 7.91], [1.57, 3.11, 3.8], [0.49, 3.73, 5.87], [1.53, 5.19, 2.58], [8.5, 0.58, 4.94], [4.38, 2.45, 3.91], [10.07, 8.43, 5.64], [9.36, 7.57, 9.7], [8.4, 2.4, 7.01], [6.33, 9.95, 5.29], [7.86, 0.23, 9.7], [9.1, 2.13, 1.47], [2.36, 8.6, 6.07], [7.23, 2.58, 3.62], [1.49, 4.83, 9.02], [8.66, 9.51, 0.73], [5.51, 8.22, 3.03], [9.89, 10.72, 2.82], [3.65, 6.17, 1.34], [9.67, 10.57, 7.2], [6.7, 2.33, 10.53], [0.56, 2.25, 7.9], [7.52, 5.37, 9.04], [5.16, 3.68, 1.55], [2.43, 6.99, 8.37], [1.38, 7.12, 10.69], [4.0, 4.82, 7.13], [4.86, 5.08, 9.77], [9.87, 5.99, 7.09], [3.2, 2.19, 8.86]], "W": [[9.41, 6.64, 5.5], [8.9, 1.38, 3.18], [1.43, 4.82, 4.51], [9.65, 3.41, 0.08], [5.99, 5.23, 8.16], [9.43, 8.81, 2.2]], "Zr": [[5.97, 0.88, 4.3], [1.97, 3.71, 7.4], [7.2, 1.83, 8.47], [1.93, 7.24, 2.15], [8.16, 6.33, 0.12], [3.18, 3.7, 2.3], [3.01, 5.81, 10.19], [4.7, 2.94, 10.3], [2.51, 1.26, 4.3], [3.38, 10.76, 1.52], [0.77, 9.71, 6.49], [5.17, 7.63, 1.1], [9.29, 9.62, 9.22], [6.52, 6.96, 4.21], [4.02, 0.74, 7.34], [10.07, 1.93, 6.17], [6.76, 4.23, 2.51], [2.45, 8.96, 9.18], [8.13, 9.56, 5.98], [0.23, 6.57, 9.01], [5.78, 8.92, 9.0], [3.85, 9.03, 4.13], [4.88, 3.69, 5.56], [1.29, 1.28, 9.55], [3.43, 6.91, 6.58], [6.7, 0.46, 0.59]]}}, "density": {"method": "The volume that VASP's r²SCAN+rVV10 gave after the learned potential's quench.", "known_error": "It was 4% from the measured density (root mean square) in 45 oxide glasses and dense films.", "g_per_cm3": 6.05}, "thermal_conductivity": {"method": "Calculated by the harmonic theory of Allen and Feldman, in r²SCAN+rVV10 without spin, by our plane-wave PAW DFT code. That relaxed the cell's atoms again at its volume, to 0.003 eV/Å, and found its force constants by perturbation theory, at 500 eV and Γ. They were interpolated to 4×4×4 wavevectors, with the long-ranged forces of the Born charges. A mode's diffusivity sums its couplings to the others by the heat flux, and we gave that sum's delta function a Gaussian's standard deviation of 1.1 meV, which is four spacings of the lower half of the modes. The modes have Bose–Einstein statistics, and the structure is frozen at every temperature. Anharmonicity, the long free paths of sound waves, any electrons' heat and a film's interfaces are left out.", "known_error": "It usually reads low, and it failed its check on films. For about 55 bulk oxide glasses at room temperature, it gave a median 0.8 of the measured value, and 0.65 to 1.1 for eight in ten. About a quarter of those were measured as diffusivities, which we multiplied by our own heat capacities. For 19 oxide and nitride films the median was 0.8 too, but that range was 0.5 to 1.6, and it predicted the changes between one laboratory's films no better than assuming none. In–Zn and In–Ga–Zn oxides read 0.45 to 0.75, and no oxide of Hf or Zr could be checked. Other temperatures are nearly unchecked, and the cold values can be much lower still, as Si₃N₄'s was at 100 K.", "at_300_k_w_per_m_k": 0.939, "along_x_y_and_z_at_300_k_w_per_m_k": [0.856, 0.983, 0.978], "by_temperature_w_per_m_k": {"100 K": 0.445, "150 K": 0.633, "200 K": 0.771, "250 K": 0.869, "300 K": 0.939, "400 K": 1.03, "500 K": 1.08, "600 K": 1.1}}, "dielectric_response": {"method": "Perturbation theory in r²SCAN+rVV10 by our DFT code, on a shifted 2×2×2 mesh, with the ions' part from the harmonic modes at Γ. One soft mode can dominate that part in a cell.", "known_error": "These weren't themselves checked against measurements. In 356 oxide cells both constants were a median 2% above those of a method in VASP, whose static constant erred by about 25% against measured oxides. That one was 1.6 to 1.8 times too high for five of nine films with much La or Zr, and only 0.4 to 0.6 of the four highest measured constants, those of Nb₂O₅, SrTa₂O₆, LaLuO₃ and a bismuth borate.", "electronic_dielectric_constant": 4.81, "static_dielectric_constant": 22.9, "mean_born_charges_e": {"O": -2.51, "W": 6.36, "Zr": 5.3}}, "run_times": ["r²SCAN+rVV10 relaxation, perturbation theory with a field and Allen–Feldman sums in our DFT code (102 atoms): 552 s on 16 vCPUs (AMD EPYC)."]}